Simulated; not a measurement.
{"formula": "DyCuIn", "space_group": "P-62m", "property": "electric field gradients and quadrupole couplings", "method": {"name": "r²SCAN", "program": "our DFT code", "known_error": "In our tests on 74 crystals, 83 quadrupole couplings of various elements lay typically 10% from the measured ones, and within 25% four times in five, though small ones can be far off."}, "notes": ["The gradients are for atoms at rest. Vzz is the tensor's principal value of largest size. A coupling is the size of eQVzz/h, for the isotope's tabulated quadrupole moment Q (Stone, IAEA, INDC(NDS)-0833, 2021). A site's number counts its element's sites in the structure's order.", "Spin–orbit coupling is left out, which can move the gradients at and beside In. In our tests it moved some heavy elements' by next to nothing, and Bi's in Bi₂Se₃ by over half.", "In our tests on five metals of lanthanides with 4f in the core, each relaxed in both codes, our DFT code's and VASP's gradients at atoms other than the lanthanide and Pt differed by up to a quarter, and small ones and their asymmetries by more.", "Any hyperfine field from the 4f moments of Dy is left out.", "The remaining notes are on the crystal's structure and ground state.", "Dy is calculated as trivalent, with its 4f electrons held in the core, so their moment and levels are left out. Its PAW file is pslibrary's, regenerated with an added f projector that was set by agreement with VASP."], "caution": "Some of these results are doubtful; see the notes after them.", "structure": {"cell": {"a": 7.468, "c": 3.857}, "sites": [["Dy", "3f", 0.4101, 0, 0], ["Cu", "1a", 0, 0, 0], ["Cu", "2d", "1/3", "2/3", 0.5], ["In", "3g", 0.7447, 0, 0.5]], "relaxed_in": "r²SCAN", "starting_structure": "a calculated one from the Materials Project"}, "values": {"sites": {"Dy": {"Vzz_1e21_V_per_m2": null}, "Cu1": {"Vzz_1e21_V_per_m2": 2.34, "asymmetry": 0.0, "Vzz_axis": "along c", "isotope": "63Cu", "quadrupole_coupling_size_MHz": 12.5, "highest_NQR_line_MHz": 6.23}, "Cu2": {"Vzz_1e21_V_per_m2": 3.09, "asymmetry": 0.0, "Vzz_axis": "along c", "isotope": "63Cu", "quadrupole_coupling_size_MHz": 16.4, "highest_NQR_line_MHz": 8.22}, "In": {"Vzz_1e21_V_per_m2": -6.69, "asymmetry": 0.08, "isotope": "115In", "quadrupole_coupling_size_MHz": 125, "highest_NQR_line_MHz": 20.8}}}, "ground_state": {"method": "r²SCAN", "program": "our DFT code", "energy_above_hull_meV_per_atom": 0, "magnetic_order_without_4f_moments": "none"}, "notes_on_the_results": {"notes": ["In 10²¹ V/m², Vzz comes out as −5.03 (asymmetry 0.76) at Dy. That isn't given as a value, since the 4f electrons are frozen as a round shell, which leaves out their own gradient.", "At Cu1, a coarser mesh of k-points changes the gradient by 23%.", "By Löwdin's projections, Cu1's d orbitals hold 9.71 electrons, and dxy + dx²−y² − (dxz + dyz)/2 − dz² is +0.01, with z along the axis of Vzz; Cu2's d orbitals hold 9.68 electrons, and dxy + dx²−y² − (dxz + dyz)/2 − dz² is 0.00, with z along the axis of Vzz. These counts move charge from anions to cations, so they compare only between sites with like neighbours, and to about 0.03 electron. A positive imbalance makes Vzz more positive, but uneven p orbitals, which aren't counted, often outweigh it.", "At In, a coarser mesh of k-points may change the gradient by up to a quarter, or by 0.04 × 10²¹ V/m² where it is small.", "The remaining notes are on the crystal's structure and ground state.", "Learned potentials relaxed some other structures of this formula and put them higher, and DFT didn't calculate them, so one may still be lower."]}, "run_times": {"this_property": ["Our DFT code, r²SCAN single point with electric field gradients (9 atoms, 2,541 k-points): 31 s on 16 vCPUs (AMD EPYC).", "Our DFT code, r²SCAN single point with electric field gradients (9 atoms, 1,377 k-points): 65 s on 4 vCPUs (AMD EPYC).", "Our DFT code, r²SCAN single point (9 atoms, 637 k-points): 49 s on 4 vCPUs (AMD EPYC).", "Together these used 16 vCPU-minutes."]}}